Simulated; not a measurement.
{"formula": "ScTiCoNi", "space_group": "F-43m", "property": "relaxed structure and formation energy", "method": {"name": "r²SCAN", "program": "dft", "known_error": "On magnetic metals in our tests, it missed measured formation enthalpies by 0.08 eV per atom and volumes by 2% on average."}, "notes": ["A learned potential took the relaxation's first steps, and DFT finished it. No distortion of lower symmetry was looked for, except any that an order of spins or orbitals brings, so the crystal may be unstable against one.", "The hull is built from a list of measured and predicted phases of these elements, in the same method. Most of those were relaxed by a learned potential and then loosely by DFT, which in a few left the potential's cell as it was.", "In our tests the cohesive energies of 22 transition metals missed by 0.4 eV per atom on average, and a compound carries its elements' errors in proportion.", "The states at the Fermi level are averaged over about 0.1 eV.", "Our list of phases has no other structure of this formula, so none was compared.", "r²SCAN puts the magnetic metals Cr, Fe and Co too low in energy beside many of their compounds, so one that has been made can seem unstable, most of all where that element is among its competing phases. In our tests, the formation energies of CoSb, Co₂P, Zr₂Co, HfCo₂, FeGe, FeSi and Cr₃Si lay about 0.1 to 0.2 eV per atom above measured ones, but those of Pt's alloys with Cr or Fe (CrPt₃, FePt, FePt₃ and Fe₃Pt) lay about as far below.", "r²SCAN can give a metal moments that are too large, or that the real one lacks, and can choose the wrong order."], "caution": "Some of these results are doubtful; see the notes after them.", "structure": {"cell": {"a": 6.149}, "sites": [["Sc", "4a", 0, 0, 0], ["Ti", "4b", 0.5, 0.5, 0.5], ["Co", "4c", 0.25, 0.25, 0.25], ["Ni", "4d", 0.75, 0.75, 0.75]], "relaxed_in": "r²SCAN", "before_relaxation": {"source": "a calculated one from the Alexandria database", "space_group": "F-43m", "cell": {"a": 6.14}, "sites": [["Sc", "4a", 0, 0, 0], ["Ti", "4b", 0.5, 0.5, 0.5], ["Co", "4c", 0.25, 0.25, 0.25], ["Ni", "4d", 0.75, 0.75, 0.75]]}}, "values": {"formation_energy_eV_per_atom": -0.324, "energy_above_hull_meV_per_atom": 113, "cohesive_energy_eV_per_atom": 4.85, "band_gap_eV": 0.0, "states_at_fermi_level_per_eV_per_atom": 0.97, "unenhanced_sommerfeld_coefficient_mJ_per_K2_per_mol_of_atoms": 2.29, "density_g_per_cm3": 6.01, "volume_Å3_per_atom": 14.53, "magnetic_order": "ferromagnetic", "kind_of_order_is_decided_in_this_method": false, "net_moment_μB_per_formula_unit": 1.56, "dimensions_of_bonding": 3, "is_polar": false, "nearest_neighbours_Å": {"Sc–Co": 2.66, "Ti–Co": 2.66, "Ti–Ni": 2.66}, "neighbours": {"Sc": "4 Co at 2.66 Å, 4 Ni at 2.66 Å and 6 Ti at 3.07 Å", "Ti": "4 Co at 2.66 Å, 4 Ni at 2.66 Å and 6 Sc at 3.07 Å", "Co": "4 Ti at 2.66 Å, 4 Sc at 2.66 Å and 6 Ni at 3.07 Å", "Ni": "4 Ti at 2.66 Å, 4 Sc at 2.66 Å and 6 Co at 3.07 Å"}, "lowest_mixture_of_other_formulas": [{"formula": "TiCo", "space_group": "Pm-3m", "share_of_atoms": 0.5, "formation_energy_eV_per_atom": -0.408, "structure_is_from": "the Materials Project"}, {"formula": "ScNi", "space_group": "Pm-3m", "share_of_atoms": 0.5, "formation_energy_eV_per_atom": -0.466, "structure_is_from": "the Materials Project"}], "energy_above_that_mixture_meV_per_atom": 113}, "notes_on_the_results": {"notes": ["The formation energy is relative to hcp Sc (ferromagnetic in r²SCAN, unlike the real metal; the moments lower it by about 40 meV per atom), ω-Ti (lower in r²SCAN than its usual form), ferromagnetic fcc Co (lower in r²SCAN than its usual form) and ferromagnetic fcc Ni.", "The magnetic order is undecided, since the lowest states are too close to rank with confidence."]}, "run_times": {"relaxation_and_ground_state": ["The learned potential PET-OMat, first guess at the structure, which DFT may not use (4 atoms): 10 s on 4 vCPUs (AMD EPYC).", "r²SCAN single point, 8 runs: from 5 s (4 atoms, 9×9×9 k-mesh, light settings) to 5.3 min (8 atoms, 768 k-points, spin-polarised) on 4 vCPUs, summing to 8.7 min.", "r²SCAN single point, 4 runs (16 atoms, spin-polarised): from 20 s (256 k-points, light settings) to 3.8 min (1,024 k-points) on 16 vCPUs, summing to 6.9 min.", "r²SCAN relaxation (4 atoms, 9×9×9 k-mesh, spin-polarised, 4 steps): 46 s on 4 vCPUs (AMD EPYC).", "r²SCAN relaxation, 5 runs (spin-polarised): from 46 s (4 atoms, 15×15×15 k-mesh, 6 steps) to 2.5 min (8 atoms, 360 k-points, 4 steps) on 16 vCPUs, summing to 8.3 min.", "r²SCAN single point with band energies (4 atoms, 16×16×16 k-mesh, bands at 132 k-points, spin-polarised): 2.2 min on 4 vCPUs (AMD EPYC).", "Together these used 4.8 vCPU-hours."]}}